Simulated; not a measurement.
{"material": "amorphous SiO₂/largely crystalline HfO₂ with an oxide layer of 75% Ge and 25% Be", "family": "dipole layers between amorphous silica and largely crystalline hafnia", "design": {"dopant": "Ge", "codopant": "Be", "share": 25}, "added_cations_1e14_per_cm2": {"Be": 1.81, "Ge": 5.44}, "method": "Learned potentials made this structure. NEP89 quenched the two films, and PET-MAD relaxed them, and then, with every mass set to 25 u, melted the middle of the stack at 5000 K, held it at 3200 K for 4.5 ps, cooled it to 1400 K in 9 ps and then to 100 K, and relaxed it. r²SCAN at 500 eV (PAW, Γ point, dipole correction) then relaxed it for up to 12 steps, towards 0.12 eV/Å. Atoms tagged 0 stayed where the potentials put them, and those tagged 2 moved as one body. The undoped stacks' and crystalline oxides' values were calculated beforehand in the DFT code, with the same PAW files. A threshold shift is the vacuum step of a blank, which is the same stack with a layer of HfO₂, less this stack's.", "check_against_measurements": "This method missed its check: for six elements, differences between mean shifts were 0.32 V off, where 0.25 was allowed and predicting no change gives 0.44. That supports a large change's direction, and not its size. The other quantities are unchecked. No measured shift was compared for Be. No measured shift was compared for Ge.", "limits": "There is no silicon channel, gate metal or fixed charge, and the layer was put at the interface by hand. The potentials have no explicit long-range electrostatics. PET-MAD's energies favour large dipoles more than r²SCAN's do, so it probably exaggerates differences between layers. The slab's free faces can set its gap. The melt's height is fixed by an assumed volume for each oxide, which the added thickness mostly repeats.", "note": "This is one small glass. Its step scatters from glass to glass by 0.6 to 1.2 V, depending on the layer, so only the mean of many is a prediction. A state's shares are as the DFT code divides it among the atoms, and another division would give other shares.", "zero_of_the_shifts": "The blank only adds HfO₂ to HfO₂, which should shift nothing, yet its vacuum step lies 0.26 ± 0.05 V from that of the stack with no layer, for an unknown cause. So the zero of these shifts is unsure by about that much, and those from the blank were mostly more negative than the measured ones. This layer's mean shift is negative from the blank and positive from the stack with no layer, so the calculation doesn't show which way it moves a threshold.", "threshold_shift_of_all_cells_V": {"mean": -0.013, "standard_error": 0.083, "cells": 125, "mean_from_the_stack_with_no_layer": 0.26}, "r2SCAN": {"vacuum_step_hafnia_less_silica_eV": -1.902, "slab_gap_eV": 3.742, "highest_filled_state_shares": {"Si": 0.03, "O": 0.95, "Hf": 0.01, "Ge": 0.01, "Be": 0.0}, "lowest_empty_state_shares": {"Si": 0.01, "O": 0.59, "Hf": 0.14, "Ge": 0.27, "Be": 0.0}, "threshold_shift_V": -0.19, "largest_force_left_eV_per_angstrom": 0.091, "dopants": {"Be": {"effective_coordination_number": 2.87, "oxygen_bond_angstrom": 1.53, "share_of_its_oxygens_on_Si": 0.33, "share_of_its_oxygens_on_Hf": 0.5}, "Ge": {"effective_coordination_number": 3.91, "oxygen_bond_angstrom": 1.752, "share_of_its_oxygens_on_Si": 0.1, "share_of_its_oxygens_on_Hf": 0.7}}, "Si_O_Si_bridges": 45, "oxygens_on_one_Si": 6, "O_O_bonds": 0}, "structure_from_the_learned_potentials": {"cell_angstrom": [10.5, 10.5, 29.0], "elements": "Si O Si Si Si O O O O Si O O Si O O O O O Si O O Si O O Si Si O Si O Si O O O O Si O O Si O Si O O O Si Si O Si Si Si O Si O O O Si O O O O O O O O Si O O O O O Si O O O Hf Hf Hf Hf Hf Hf O Hf O Hf O O O O O Hf Hf O O O O Hf O O O Hf O O O O O Hf O O O O Hf Hf Hf Hf O O O O O O O O Hf O Hf O O O Hf O O O O Hf O O O O Hf O Hf O O Hf O O O O O O Ge O O Ge O Be Be O Ge O O O Ge Ge Ge O O", "tags": "1111011000111011111000110010011000100100011110010011110001100100001101111212212111112121222112222111121212112122121122111121122111221122222212221111111111111111111111", "positions_angstrom": [[8.818, 8.72, 12.008], [9.262, 10.218, 12.381], [6.074, 7.689, 11.736], [2.336, 7.373, 9.604], [8.864, 7.868, 6.46], [10.121, 2.2, 12.174], [1.686, 6.169, 10.464], [5.533, 2.681, 6.798], [7.373, 4.471, 6.158], [2.384, 2.802, 9.014], [10.456, 3.667, 14.338], [9.258, 3.88, 10.388], [5.139, 4.945, 11.796], [10.433, 10.126, 8.689], [4.508, 10.1, 10.495], [9.095, 1.351, 9.928], [8.888, 8.413, 10.413], [3.406, 1.854, 9.818], [7.865, 7.524, 9.506], [9.747, 3.645, 5.509], [7.304, 3.575, 8.602], [9.928, 2.061, 5.889], [6.106, 6.157, 12.254], [9.767, 7.649, 12.746], [4.35, 5.27, 8.918], [6.373, 3.944, 7.308], [2.483, 8.606, 10.624], [0.784, 9.171, 7.677], [3.167, 4.187, 8.799], [2.044, 5.663, 11.971], [1.14, 4.388, 12.186], [6.188, 0.344, 5.779], [8.029, 0.079, 7.624], [1.421, 7.861, 8.362], [10.064, 2.505, 10.526], [2.064, 2.247, 7.55], [4.922, 0.519, 8.132], [6.093, 2.028, 12.046], [10.311, 8.581, 6.54], [8.949, 4.845, 6.291], [3.718, 6.763, 8.997], [0.108, 6.336, 14.916], [7.288, 8.458, 12.512], [8.502, 4.55, 9.146], [4.738, 0.951, 9.699], [1.906, 10.106, 6.993], [2.13, 1.106, 6.417], [9.012, 1.17, 13.036], [5.07, 1.144, 6.632], [5.334, 5.141, 7.649], [3.586, 9.332, 11.57], [4.632, 8.228, 12.167], [5.97, 1.735, 10.427], [8.022, 5.946, 9.752], [7.746, 10.481, 6.019], [3.649, 1.097, 5.833], [9.071, 6.394, 5.786], [5.235, 4.883, 10.19], [5.745, 3.585, 12.382], [9.815, 1.931, 7.518], [0.899, 1.515, 5.418], [5.101, 1.093, 12.838], [9.45, 4.824, 7.848], [9.256, 0.728, 8.457], [8.181, 7.773, 7.946], [7.981, 8.925, 5.579], [3.602, 5.252, 12.185], [7.617, 1.796, 12.56], [8.751, 1.072, 5.302], [0.486, 7.486, 13.782], [6.391, 7.844, 10.128], [1.004, 2.698, 9.864], [3.175, 0.945, 17.929], [6.998, 9.141, 23.269], [8.505, 7.434, 18.63], [8.748, 6.557, 22.17], [5.246, 1.305, 22.168], [3.486, 4.995, 19.52], [5.246, 6.554, 22.171], [5.764, 9.673, 17.714], [6.782, 4.636, 19.736], [7.264, 9.515, 15.126], [3.731, 0.751, 14.245], [1.786, 1.207, 20.057], [1.745, 10.436, 23.639], [0.275, 0.044, 17.041], [0.001, 5.148, 21.691], [1.979, 6.514, 19.946], [10.497, 9.144, 23.27], [1.746, 6.555, 22.175], [10.494, 10.397, 21.686], [6.852, 8.271, 19.349], [8.64, 0.944, 20.11], [3.495, 10.392, 21.684], [10.497, 3.891, 23.272], [6.998, 2.418, 21.88], [1.744, 2.742, 23.695], [8.877, 6.26, 20.132], [9.444, 1.865, 16.526], [6.055, 7.295, 16.333], [9.172, 9.174, 19.076], [8.748, 7.992, 23.697], [1.5, 9.276, 19.553], [5.246, 10.434, 23.64], [7.076, 10.378, 19.436], [10.498, 7.674, 21.88], [2.429, 4.983, 15.399], [7.745, 0.782, 17.377], [8.745, 10.434, 23.644], [3.397, 10.38, 19.512], [8.748, 1.306, 22.17], [3.497, 9.141, 23.268], [10.473, 0.144, 19.461], [1.747, 7.995, 23.698], [5.308, 0.663, 19.993], [5.324, 1.029, 15.525], [6.999, 10.391, 21.684], [3.496, 7.667, 21.882], [3.654, 8.453, 18.904], [0.565, 8.875, 14.61], [5.212, 6.295, 19.969], [7.109, 4.997, 16.103], [10.496, 2.425, 21.877], [1.867, 2.355, 18.24], [1.629, 3.922, 19.598], [6.998, 7.668, 21.881], [8.744, 5.183, 23.642], [5.286, 7.601, 18.214], [8.554, 3.724, 19.627], [1.33, 7.929, 17.053], [5.247, 2.742, 23.694], [3.493, 5.14, 21.688], [10.234, 4.676, 19.65], [5.105, 3.718, 19.658], [6.994, 5.142, 21.686], [3.496, 2.418, 21.881], [5.245, 5.183, 23.644], [3.496, 3.89, 23.272], [8.748, 2.742, 23.697], [1.744, 1.307, 22.166], [2.674, 2.399, 14.297], [5.247, 7.993, 23.695], [6.997, 3.889, 23.27], [1.747, 5.184, 23.651], [3.942, 6.083, 17.676], [10.119, 5.875, 17.908], [10.324, 2.008, 18.484], [9.28, 1.205, 14.616], [5.295, 4.406, 15.716], [1.534, 3.5, 14.984], [2.862, 10.021, 15.63], [2.915, 10.126, 12.77], [0.038, 6.881, 16.531], [7.102, 5.75, 18.026], [0.144, 3.571, 12.872], [2.167, 7.92, 19.282], [1.767, 6.905, 13.009], [3.796, 4.803, 16.455], [8.284, 3.483, 16.376], [0.93, 2.754, 16.468], [3.291, 3.723, 17.732], [7.45, 7.826, 15.406], [6.439, 0.071, 16.351], [1.317, 9.499, 16.095], [7.782, 6.272, 14.708], [8.912, 7.772, 16.603]]}, "structure_after_r2SCAN": {"cell_angstrom": [10.5, 10.5, 29.0], "elements": "Si O Si Si Si O O O O Si O O Si O O O O O Si O O Si O O Si Si O Si O Si O O O O Si O O Si O Si O O O Si Si O Si Si Si O Si O O O Si O O O O O O O O Si O O O O O Si O O O Hf Hf Hf Hf Hf Hf O Hf O Hf O O O O O Hf Hf O O O O Hf O O O Hf O O O O O Hf O O O O Hf Hf Hf Hf O O O O O O O O Hf O Hf O O O Hf O O O O Hf O O O O Hf O Hf O O Hf O O O O O O Ge O O Ge O Be Be O Ge O O O Ge Ge Ge O O", "tags": "1111011000111011111000110010011000100100011110010011110001100100001101111212212111112121222112222111121212112122121122111121122111221122222212221111111111111111111111", "positions_angstrom": [[8.827, 8.658, 12.034], [9.295, 10.153, 12.406], [6.084, 7.667, 11.724], [2.323, 7.345, 9.603], [8.864, 7.868, 6.46], [10.118, 2.142, 12.182], [1.697, 6.128, 10.466], [5.533, 2.681, 6.798], [7.373, 4.471, 6.158], [2.384, 2.802, 9.014], [10.537, 3.535, 14.351], [9.266, 3.862, 10.388], [5.157, 4.916, 11.79], [10.433, 10.126, 8.689], [4.468, 10.09, 10.492], [9.081, 1.34, 9.931], [8.916, 8.362, 10.436], [3.42, 1.868, 9.82], [7.882, 7.507, 9.507], [9.747, 3.645, 5.509], [7.304, 3.575, 8.602], [9.928, 2.061, 5.889], [6.113, 6.136, 12.249], [9.721, 7.555, 12.803], [4.35, 5.27, 8.918], [6.373, 3.944, 7.308], [2.464, 8.565, 10.638], [0.784, 9.171, 7.677], [3.167, 4.187, 8.799], [2.049, 5.588, 11.966], [1.175, 4.288, 12.15], [6.188, 0.344, 5.779], [8.029, 0.079, 7.624], [1.421, 7.861, 8.362], [10.063, 2.482, 10.535], [2.064, 2.247, 7.55], [4.922, 0.519, 8.132], [6.096, 1.986, 12.084], [10.311, 8.581, 6.54], [8.949, 4.845, 6.291], [3.718, 6.763, 8.997], [0.098, 6.176, 14.942], [7.284, 8.443, 12.506], [8.509, 4.538, 9.147], [4.733, 0.94, 9.703], [1.906, 10.106, 6.993], [2.13, 1.106, 6.417], [9.025, 1.104, 13.059], [5.07, 1.144, 6.632], [5.334, 5.141, 7.649], [3.574, 9.293, 11.564], [4.638, 8.203, 12.148], [5.97, 1.681, 10.469], [8.025, 5.93, 9.755], [7.746, 10.481, 6.019], [3.649, 1.097, 5.833], [9.071, 6.394, 5.786], [5.239, 4.873, 10.184], [5.768, 3.556, 12.379], [9.815, 1.931, 7.518], [0.899, 1.515, 5.418], [5.1, 1.082, 12.914], [9.45, 4.824, 7.848], [9.256, 0.728, 8.457], [8.181, 7.773, 7.946], [7.981, 8.925, 5.579], [3.618, 5.212, 12.188], [7.62, 1.726, 12.604], [8.751, 1.072, 5.302], [0.452, 7.345, 13.82], [6.405, 7.836, 10.12], [1.004, 2.664, 9.864], [3.136, 0.605, 18.042], [6.994, 8.817, 23.407], [8.517, 7.138, 18.729], [8.744, 6.233, 22.308], [5.242, 0.981, 22.305], [3.493, 4.654, 19.658], [5.242, 6.231, 22.309], [5.785, 9.368, 17.832], [6.794, 4.344, 19.866], [7.255, 9.224, 15.236], [3.76, 0.582, 14.306], [1.78, 0.909, 20.183], [1.741, 10.112, 23.776], [0.32, -0.185, 17.098], [-0.003, 4.824, 21.828], [1.961, 6.194, 20.088], [10.493, 8.82, 23.407], [1.742, 6.231, 22.312], [10.49, 10.074, 21.823], [6.86, 7.957, 19.488], [8.628, 0.629, 20.248], [3.491, 10.069, 21.821], [10.493, 3.568, 23.409], [6.994, 2.094, 22.017], [1.74, 2.418, 23.833], [8.912, 6.007, 20.257], [9.422, 1.58, 16.625], [6.077, 6.988, 16.471], [9.146, 8.911, 19.118], [8.744, 7.669, 23.834], [1.489, 8.959, 19.694], [5.242, 10.11, 23.778], [7.071, 10.057, 19.557], [10.494, 7.35, 22.017], [2.421, 4.779, 15.588], [7.744, 0.506, 17.462], [8.741, 10.11, 23.782], [3.38, 10.078, 19.643], [8.744, 0.982, 22.307], [3.493, 8.817, 23.406], [10.455, -0.154, 19.59], [1.743, 7.671, 23.836], [5.301, 0.344, 20.125], [5.345, 0.744, 15.615], [6.995, 10.067, 21.822], [3.492, 7.344, 22.02], [3.671, 8.14, 19.085], [0.55, 8.726, 14.655], [5.227, 5.974, 20.117], [7.125, 4.742, 16.219], [10.492, 2.102, 22.014], [1.836, 2.031, 18.328], [1.632, 3.607, 19.706], [6.994, 7.344, 22.018], [8.74, 4.86, 23.779], [5.295, 7.294, 18.355], [8.599, 3.482, 19.774], [1.334, 7.706, 17.086], [5.243, 2.418, 23.832], [3.489, 4.817, 21.826], [10.274, 4.439, 19.762], [5.126, 3.407, 19.797], [6.99, 4.818, 21.824], [3.492, 2.095, 22.018], [5.241, 4.859, 23.781], [3.491, 3.566, 23.409], [8.744, 2.418, 23.835], [1.74, 0.983, 22.304], [2.714, 2.222, 14.502], [5.243, 7.669, 23.832], [6.993, 3.566, 23.407], [1.743, 4.861, 23.788], [3.96, 5.764, 17.848], [10.16, 5.638, 17.993], [10.304, 1.684, 18.598], [9.285, 1.102, 14.65], [5.313, 4.112, 15.896], [1.527, 3.305, 15.13], [2.892, 9.794, 15.648], [2.908, 10.065, 12.785], [0.052, 6.64, 16.589], [7.114, 5.466, 18.161], [0.234, 3.459, 12.89], [2.192, 7.617, 19.486], [1.735, 6.798, 13.028], [3.8, 4.504, 16.609], [8.312, 3.239, 16.514], [0.868, 2.557, 16.588], [3.3, 3.386, 17.854], [7.446, 7.539, 15.509], [6.435, -0.222, 16.462], [1.35, 9.275, 16.135], [7.749, 5.996, 14.777], [8.897, 7.476, 16.693]]}, "run_times": ["melt and quench of 2 cells with the learned potential PET-MAD, 64 runs (166 atoms): 2,776 to 7,722 s each on 4 vCPUs (AMD EPYC, Intel Xeon).", "r²SCAN relaxation, 128 runs (166 atoms): 108 to 814 s each on 16 vCPUs (AMD EPYC, Intel Xeon).", "HSE06 single point, 4 runs (166 atoms): 473 to 689 s each on 16 vCPUs (AMD EPYC)."]}